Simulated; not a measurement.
{"formula": "Ba4ScRu3O12", "space_group": "R-3m", "property": "relaxed structure and formation energy", "method": {"name": "r²SCAN", "program": "dft", "known_error": "On oxides and halides in our tests, it missed measured formation enthalpies by 0.07 eV per atom and volumes by 1% on average. Its competing phases and elements may have used any of our builds. Put on one zero, their energies agreed within 0.13 meV per atom in nine of ten, but about one magnetic run in fifty ended in another state."}, "notes": ["A learned potential took the relaxation's first steps, and DFT finished it. No distortion of lower symmetry was looked for, except any that an order of spins or orbitals brings, so the crystal may be unstable against one.", "The hull is built from a list of measured and predicted phases of these elements, in the same method. Most of those were relaxed by a learned potential and then loosely by DFT, which in a few left the potential's cell as it was.", "In our tests the cohesive energies of 22 transition metals missed by 0.4 eV per atom on average, and a compound carries its elements' errors in proportion.", "A label such as Ba1 counts that element's sites, in the structure's order.", "The formation energy is relative to bcc Ba, hcp Sc (ferromagnetic in r²SCAN, unlike the real metal; the moments lower that metal by about 40 meV per Sc atom), hcp Ru and O₂ molecules.", "Our list of phases has no other structure of this formula, so none was compared.", "Its gap is called direct or indirect in the zone of the magnetic cell, which is twice as large as the crystal's primitive cell and folds its bands.", "The calculation leaves out spin–orbit coupling, which is strong on Ru, and can change or remove the moments, and with them the order and any gap.", "r²SCAN can choose the wrong magnetic order, or give one to a crystal that really has none."], "caution": "Some of these results are doubtful; see the notes after them.", "values": {"formation_energy_eV_per_atom": -2.408, "energy_above_hull_meV_per_atom": 0, "cohesive_energy_eV_per_atom": 5.67, "band_gap_eV": 0.33, "gap_is_direct": true, "least_direct_gap_eV": 0.33, "density_g_per_cm3": 6.5, "volume_Å3_per_atom": 13.92, "magnetic_order": "antiferromagnetic", "kind_of_order_is_decided_in_this_method": false, "net_moment_μB_per_formula_unit": 0.0, "dimensions_of_bonding": 3, "is_polar": false, "nearest_neighbours_Å": {"Ru–O": 1.94, "Sc–O": 2.09, "Ba–O": 2.84}, "neighbours": {"Ba1": "12 O (6 at 2.91, 3 at 2.96 and 3 at 3.01 Å) [BaO₁₂ anticuboctahedron]", "Ba2": "12 O (3 at 2.84, 6 at 2.91 and 3 at 2.98 Å) [BaO₁₂ cuboctahedron]", "Sc": "6 O at 2.09 Å [ScO₆ octahedron]", "Ru1": "6 O at 2.01 Å and 2 Ru at 2.52 Å [RuO₆ octahedron, angles 85 to 95°]", "Ru2": "6 O (3 at 1.94 and 3 at 2.02 Å) and 1 Ru at 2.52 Å [RuO₆ octahedron, angles 85 to 93°]", "O1": "2 Ru at 2.01 and 2.02 Å (78° apart) and 4 Ba (1 at 2.84, 2 at 2.91 and 1 at 2.96 Å)", "O2": "1 Ru at 1.94 Å, 1 Sc at 2.09 Å (Ru–O–Sc 178°) and 4 Ba (2 at 2.91, 1 at 2.98 and 1 at 3.01 Å)"}, "shortest_distances_of_other_pairs_Å": {"Ba–Ru": 3.48, "Ba–Sc": 3.6}, "lowest_mixture_of_other_formulas": [{"formula": "BaRuO3", "space_group": "P6_3/mmc", "share_of_atoms": 0.5, "formation_energy_eV_per_atom": -2.047, "structure_is_from": "the Materials Project"}, {"formula": "Ba2ScRuO6", "space_group": "Fm-3m", "share_of_atoms": 0.5, "formation_energy_eV_per_atom": -2.769, "structure_is_from": "Alexandria"}], "energy_above_that_mixture_meV_per_atom": 0}, "structure": {"cell": {"a": 5.81, "c": 28.569}, "sites": [["Ba", "6c", 0, 0, 0.1279], ["Ba", "6c", 0, 0, 0.2877], ["Sc", "3a", 0, 0, 0], ["Ru", "3b", 0, 0, 0.5], ["Ru", "6c", 0, 0, 0.4116], ["O", "18h", 0.1561, 0.8439, 0.4562], ["O", "18h", 0.162, 0.838, 0.6251]], "relaxed_in": "r²SCAN", "before_relaxation": {"source": "a guess, made by putting other elements into another crystal's structure, and relaxing or resizing it with learned potentials", "space_group": "R-3m", "cell": {"a": 5.782, "c": 28.632}, "sites": [["Ba", "6c", 0, 0, 0.1275], ["Ba", "6c", 0, 0, 0.2883], ["Sc", "3a", 0, 0, 0], ["Ru", "3b", 0, 0, 0.5], ["Ru", "6c", 0, 0, 0.4117], ["O", "18h", 0.1555, 0.8445, 0.4567], ["O", "18h", 0.1617, 0.8383, 0.6254]]}}, "notes_on_the_results": {"notes": ["Through its 12 O, Ba1 shares faces with 7 Ba, 1 Sc and 6 Ru, and corners with 9 Ba and 3 Ru. Through its 12 O, Ba2 shares faces with 7 Ba, 3 Sc and 4 Ru, and corners with 9 Ba and 3 Ru. Through its 6 O, Sc shares faces with 8 Ba, and corners with 6 Ru. Through its 6 O, Ru1 shares faces with 6 Ba and 2 Ru, and corners with 6 Ba. Through its 6 O, Ru2 shares faces with 7 Ba and 1 Ru, and corners with 3 Ba and 3 Sc.", "The relaxed crystal is itself among the listed phases, one built by analogy with a form of Ba₄TbRu₃O₁₂.", "The magnetic order is undecided, since the states that were compared may fill their orbitals differently.", "In its magnetic order, a distortion shifts atoms by up to 0.04 Å, which is averaged out in the structure that is given. Before that averaging, Ru1 has 6 O at 1.99 to 2.04 Å.", "Without a U, the gap in r²SCAN of a compound with moments on an open d shell can be several times too narrow."]}, "run_times": {"relaxation_and_ground_state": ["The learned potential PET-MAD, first guess at the structure, which DFT may not use (20 atoms): 8 s on 4 vCPUs (Intel Xeon).", "r²SCAN single point, 8 runs (20 atoms): from 15 s (108 k-points, light settings) to 43 s (32 k-points, spin-polarised) on 4 vCPUs (AMD EPYC), summing to 3.5 min.", "r²SCAN single point, 17 runs (spin-polarised): from 10 s (20 atoms, 64 k-points, light settings) to 75 s (40 atoms, 80 k-points) on 16 vCPUs (AMD EPYC), summing to 8.2 min.", "r²SCAN relaxation, 7 runs (spin-polarised): from 28 s (20 atoms, 196 k-points, 7 steps) to 3.2 min (40 atoms, 80 k-points, 9 steps) on 16 vCPUs (AMD EPYC), summing to 7.2 min.", "r²SCAN single point with band energies, 2 runs (40 atoms, 80 k-points, spin-polarised): 76 s (bands at 5 k-points) and 3.5 min (bands at 95 k-points) on 16 vCPUs (AMD EPYC).", "Together these used 5.7 vCPU-hours."]}}